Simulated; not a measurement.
{"formula": "Sr5Cu2In", "space_group": "I4/mcm", "property": "relaxed structure and formation energy", "method": {"name": "r²SCAN", "program": "dft", "known_error": "On alloys and other crystals with few anions or none in our tests, it missed measured formation enthalpies by 0.05 eV per atom and volumes by 1.5% on average. Its competing phases and elements may have used any of our builds. Put on one zero, their energies agreed within 0.13 meV per atom in nine of ten, but about one magnetic run in fifty ended in another state."}, "notes": ["A learned potential took the relaxation's first steps, and DFT finished it. No distortion of lower symmetry was looked for, except any that an order of spins or orbitals brings, so the crystal may be unstable against one.", "The hull is built from a list of measured and predicted phases of these elements, in the same method. Most of those were relaxed by a learned potential and then loosely by DFT, which in a few left the potential's cell as it was.", "In our tests the cohesive energies of 22 transition metals missed by 0.4 eV per atom on average, and a compound carries its elements' errors in proportion.", "The states at the Fermi level are averaged over about 0.1 eV.", "A label such as Sr1 counts that element's sites, in the structure's order.", "The formation energy is relative to fcc Sr (ferromagnetic in r²SCAN, unlike the real metal; the moments lower that metal by about 8 meV per Sr atom), fcc Cu and tetragonal In.", "Our list of phases has no other structure of this formula, so none was compared."], "values": {"formation_energy_eV_per_atom": -0.175, "energy_above_hull_meV_per_atom": 34, "cohesive_energy_eV_per_atom": 2.57, "band_gap_eV": 0.0, "states_at_fermi_level_per_eV_per_atom": 0.61, "unenhanced_sommerfeld_coefficient_mJ_per_K2_per_mol_of_atoms": 1.44, "density_g_per_cm3": 4.04, "volume_Å3_per_atom": 34.94, "magnetic_order": "none", "dimensions_of_bonding": 3, "is_polar": false, "nearest_neighbours_Å": {"Cu–Cu": 2.44, "Sr–Cu": 3.26, "Sr–In": 3.56}, "neighbours": {"Sr1": "4 Cu at 3.46 Å, 8 Sr at 3.82 Å and 2 In at 3.94 Å", "Sr2": "3 Cu (2 at 3.26 and 1 at 3.46 Å), 2 In at 3.56 Å and 4 Sr (2 at 3.82, 1 at 3.91 and 1 at 4.13 Å)", "Cu": "1 Cu at 2.44 Å and 8 Sr (4 at 3.26 and 4 at 3.46 Å)", "In": "10 Sr (8 at 3.56 and 2 at 3.94 Å)"}, "lowest_mixture_of_other_formulas": [{"formula": "SrCu", "space_group": "P6_3/mmc", "share_of_atoms": 0.5, "formation_energy_eV_per_atom": -0.076, "structure_is_from": "the Materials Project"}, {"formula": "Sr28In11", "space_group": "Imm2", "share_of_atoms": 0.443, "formation_energy_eV_per_atom": -0.388, "structure_is_from": "the Materials Project"}, {"formula": "Sr", "share_of_atoms": 0.057}], "energy_above_that_mixture_meV_per_atom": 34}, "structure": {"cell": {"a": 8.426, "c": 15.752}, "sites": [["Sr", "4c", 0, 0, 0], ["Sr", "16l", 0.1734, 0.6734, 0.1401], ["Cu", "8h", 0.3974, 0.8974, 0], ["In", "4a", 0, 0, 0.25]], "relaxed_in": "r²SCAN", "before_relaxation": {"source": "a calculated one from the Alexandria database", "space_group": "I4/mcm", "cell": {"a": 8.452, "c": 15.773}, "sites": [["Sr", "4c", 0, 0, 0], ["Sr", "16l", 0.1717, 0.6717, 0.1403], ["Cu", "8h", 0.3938, 0.8938, 0], ["In", "4a", 0, 0, 0.25]]}}, "notes_on_the_results": {"notes": ["The relaxed crystal is itself among the listed phases, one from Alexandria.", "No lower state came from starting with parallel or opposed spins. The relaxation ended with a net 0.07 μB in its cell of 16 atoms, which counts as only a trace, so the final run had no spin."]}, "run_times": {"relaxation_and_ground_state": ["The learned potential PET-MAD, first guess at the structure, which DFT may not use (16 atoms): 7 s on 4 vCPUs (AMD EPYC).", "r²SCAN single point, 3 runs (16 atoms): from 22 s (72 k-points, light settings) to 43 s (16 k-points, spin-polarised) on 4 vCPUs (Intel Xeon), summing to 88 s.", "r²SCAN single point, 9 runs: from 13 s (16 atoms, 200 k-points) to 1.8 min (32 atoms, 36 k-points, spin-polarised, light settings) on 16 vCPUs (Intel Xeon), summing to 6.1 min.", "r²SCAN relaxation (16 atoms, 75 k-points, spin-polarised, 5 steps): 83 s on 16 vCPUs (Intel Xeon).", "r²SCAN single point with band energies (16 atoms, 75 k-points, bands at 61 k-points): 26 s on 16 vCPUs (Intel Xeon).", "Together these used 2.2 vCPU-hours."]}}